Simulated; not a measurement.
{"formula": "C6H10N6O4", "space_group": "P-1", "property": "spin–orbit splittings at the band edges", "method": {"name": "r²SCAN with spin–orbit coupling", "program": "dft", "known_error": "In our tests on 11 semiconductors with no atom heavier than tellurium, r²SCAN's split-off energies were typically 5% under the measured ones (in Carrier and Wei, arXiv:cond-mat/0403409), while its gaps are usually too narrow, and its spin splittings have had only one test against measurement (Sakano et al., arXiv:1205.3005)."}, "notes": ["The bands, and so the gap, were made self-consistent with spin–orbit coupling, with no atom moved.", "The crystal has an inversion, which with time reversal keeps every level twofold, so no band's spins are split.", "Coordinates of k are in the reciprocal axes of the conventional cell.", "The remaining notes are on the crystal's structure and ground state.", "In a crystal of molecules, the gap in r²SCAN+rVV10 was typically 35 to 45% narrower than by G₀W₀ in our tests."], "structure": {"cell": {"a": 5.112, "b": 7.239, "c": 12.979, "alpha": 104.48, "beta": 95.85, "gamma": 105.57}, "sites": [["C", "2i", 0.0091, 0.1644, 0.1845], ["C", "2i", 0.0821, 0.7874, 0.9799], ["C", "2i", 0.2257, 0.672, 0.4443], ["C", "2i", 0.3012, 0.7356, 0.3465], ["C", "2i", 0.3455, 0.3797, 0.1221], ["C", "2i", 0.4571, 0.7147, 0.5386], ["H", "2i", 0.0836, 0.1132, 0.332], ["H", "2i", 0.0754, 0.7453, 0.4746], ["H", "2i", 0.1088, 0.5129, 0.4181], ["H", "2i", 0.2073, 0.7705, 0.1312], ["H", "2i", 0.2431, 0.0146, 0.7447], ["H", "2i", 0.2665, 0.4599, 0.7907], ["H", "2i", 0.3322, 0.436, 0.9201], ["H", "2i", 0.3414, 0.1473, 0.569], ["H", "2i", 0.4043, 0.3203, 0.2731], ["H", "2i", 0.4543, 0.9263, 0.0783], ["O", "2i", 0.1304, 0.6935, 0.2643], ["O", "2i", 0.3054, 0.1694, 0.4616], ["O", "2i", 0.3996, 0.6359, 0.6118], ["O", "2i", 0.4397, 0.1629, 0.647], ["N", "2i", 0.0542, 0.9182, 0.7378], ["N", "2i", 0.1729, 0.8762, 0.9045], ["N", "2i", 0.1729, 0.3392, 0.0299], ["N", "2i", 0.2612, 0.8301, 0.0704], ["N", "2i", 0.2697, 0.2917, 0.2001], ["N", "2i", 0.4045, 0.4919, 0.8595]], "relaxed_in": "r²SCAN+rVV10", "starting_structure": "a measured one from the Crystallography Open Database"}, "values": {"r²SCAN_gap_without_the_coupling_eV": 4.7, "r²SCAN_gap_with_the_coupling_eV": 4.7, "valence_top_at": "zone-boundary point k = (0, 0.5, −0.5)", "conduction_bottom_at": "near k = (0.38, −0.38, 0.25)", "valence_spin_splitting_meV": 0, "valence_spin_splitting_coefficient_α_eV_Å": 0, "conduction_spin_splitting_meV": 0, "conduction_spin_splitting_coefficient_α_eV_Å": 0}, "ground_state": {"method": "r²SCAN+rVV10", "program": "dft", "energy_above_hull_meV_per_atom": 60, "magnetic_order": "none"}, "notes_on_the_results": {"notes": ["Without the coupling, neither edge is a threefold level that lies clear of the other bands, so no split-off energy is given.", "The remaining notes are on the crystal's structure and ground state.", "Its volume ends 7% smaller than in the measured structure from which it began. The calculation leaves out thermal and zero-point expansion."]}, "run_times": {"this_property": ["r²SCAN single point, 2 runs (52 atoms): 7 s (24 k-points) and 19 s (112 k-points) on 16 vCPUs (Intel Xeon).", "r²SCAN single point with band energies, 2 runs (52 atoms, 24 k-points): 17 s (bands at 107 k-points) and 19 s (bands at 44 k-points) on 16 vCPUs.", "r²SCAN+SOC single point with band energies (52 atoms, 24 k-points, with a search for the band edges over many further k-points): 17 s on 16 vCPUs (AMD EPYC).", "Together these used 21 vCPU-minutes."]}}